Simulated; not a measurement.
{"formula": "BiCrO3", "space_group": "P2_1/c", "property": "magnetic ordering temperature, exchange couplings and magnons", "method": {"name": "r²SCAN linear response, with a classical Monte Carlo", "program": "The DFT code and UppASD 6.0.2"}, "notes": ["The spins are turned slightly, with all the electrons free to relax, and the energy is mapped on E = −Σ J e·e over pairs of unit vectors, so a positive J favours parallel spins.", "The magnons are from linear spin-wave theory without anisotropy.", "The response leaves out the U with which the crystal was relaxed.", "The Curie–Weiss temperature is much rougher than an ordering temperature, and can have the wrong sign where couplings compete.", "A coupling's neighbours are the number of such pairs that an atom of its first site has, on average.", "With the same couplings, quantum spins S would have mean-field and Curie–Weiss temperatures (S + 1)/S times as large as these classical ones.", "The values leave out spin–orbit coupling.", "The remaining notes are on the crystal's structure and ground state.", "In our tests on oxides, the gap in r²SCAN with a U missed measured ones by 0.5 eV on average, and was about as often too wide as too narrow.", "With spin–orbit coupling a gap in r²SCAN+U is usually too narrow, so it needn't be nearer the real one than the gap without.", "r²SCAN+U can choose the wrong magnetic order, or give one to a crystal that really has none."], "caution": "Some of these results are doubtful; see the notes after them.", "structure": {"cell": {"a": 7.147, "b": 5.035, "c": 7.182, "beta": 104.08}, "sites": [["Bi", "4e", 0.1535, 0.2646, 0.1553], ["Cr", "4e", 0.4251, 0.7531, 0.0571], ["O", "4e", 0.1691, 0.6188, 0.5473], ["O", "4e", 0.3114, 0.0936, 0.4403], ["O", "4e", 0.4388, 0.5667, 0.3117]], "relaxed_in": "r²SCAN+U (U = 1 eV on Cr)", "starting_structure": "a calculated one from the Alexandria database"}, "values": {"neel_temperature_K": 81, "mean_field_temperature_K": 167, "curie_weiss_temperature_K": -157, "model_keeps_the_order": true, "magnon_bandwidth_meV": 30, "fastest_magnon_speed_km_per_s": 11, "slowest_magnon_speed_km_per_s": 2.7, "mean_spins_with_what_they_induce_μB": {"Cr": 2.94}, "chief_couplings": [{"pair": "Cr–Cr", "distance_Å": 2.9, "neighbours": 1, "spins": "opposed", "J_meV": -17.9}, {"pair": "Cr–Cr", "distance_Å": 2.96, "neighbours": 1, "spins": "opposed", "J_meV": -11.8}, {"pair": "Cr–Cr", "distance_Å": 3.59, "neighbours": 2, "spins": "parallel", "J_meV": 0.7}, {"pair": "Cr–Cr", "distance_Å": 3.7, "neighbours": 2, "spins": "opposed", "J_meV": -5.7}, {"pair": "Cr–Cr", "distance_Å": 8.74, "neighbours": 2, "spins": "parallel", "J_meV": 0.05}, {"pair": "Cr–Cr", "distance_Å": 8.74, "neighbours": 6, "spins": "parallel", "J_meV": -0.04}]}, "measured": ["Measured on CrBiO3 (C2/c): Curie-Weiss temperature -351 K (fitted between 250 and 400 K, from the magnetic susceptibility, on a polycrystal).", "Measured on BiCrO3 (C2/c): Curie-Weiss temperature -351 K (fit 250-400 K, Curie-Weiss fit).", "Measured on BiCrO3 (perovskite): Néel temperature 110 K.", "Measured on BiCrO3 (C2/c): Néel temperature 114 K (with weak ferromagnetism).", "Measured on BiCrO3 (monoclinic C2/c): Néel temperature 109 K."], "ground_state": {"method": "r²SCAN+U", "program": "dft", "energy_above_hull_meV_per_atom": 42, "magnetic_order": "antiferromagnetic"}, "notes_on_the_results": {"notes": ["In this calculation it is an insulator.", "All of one atom's couplings add up to: Cr +43.1 meV. In such a sum each counts as positive where it favours this order. The model fades them out between 7 and 14 Å, and each sum is of the faded ones, though the chief couplings are given whole. In the model, parallel spins lie 42 meV per spin above this order, with the structure held.", "In the model this order is stable against every small turn, so no spiral, canting or other order lies lower.", "In one direction its order has next to no stiffness, since its layers or chains are hardly coupled or since couplings cancel, and a lone layer or chain of such spins never quite orders. So the Monte Carlo's figure is only an estimate: the temperature at which the order spreads across the finite sample that was simulated, or across one of its layers. Whether and where the real crystal orders would depend on its anisotropy and on quantum fluctuations, which are left out.", "The response is on a k-mesh of 72 points, with a smearing of 0.05 eV.", "For Cr, Mn, Fe and Ni, r²SCAN's couplings are usually too strong (judging by Alaei et al., arXiv:2504.15764). Classical spins order too low, which partly hides that in the temperature.", "The remaining notes are on the crystal's structure and ground state.", "Another structure of this formula, one from the Materials Project in space group Pnma, lies 22 meV per atom below the crystal.", "Another structure of this formula, a measured one (COD 4004038) in space group C2/c, lies 22 meV per atom below the crystal."]}, "run_times": {"this_property": ["r²SCAN single point (20 atoms, 54 k-points, spin-polarised, light settings): 12 s on 16 vCPUs (Intel Xeon).", "r²SCAN single point with exchange couplings (20 atoms, 72 k-points, spin-polarised): 12 min on 16 vCPUs (Intel Xeon).", "UppASD, classical Heisenberg Monte Carlo temperature scan with the model's ground state and spin waves (4 spins and 350 couplings per cell, supercells of some thousands of spins): 4.2 min on 2 vCPUs (AMD EPYC).", "Together these used 3.4 vCPU-hours."]}}